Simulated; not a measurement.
{"formula": "Cu3NbSe2S2", "space_group": "Cmm2", "property": "point defect", "of": {"defect": "Se vacancy"}, "method": {"name": "HSE06 supercell at one k-point, with the atoms held where r²SCAN left them after a search in PBEsol, and corrected for its size", "program": "VASP 6.6.1, with our DFT code for the band gap and the permittivities, and pydefect 0.10.1 for the correction", "known_error": "Seven anion vacancies' levels were 0.5 eV from measured ones on average."}, "notes": ["Charges from +2 to −2 were calculated, in a supercell of 48 atoms whose images lie 9.8 Å apart. There, at one mean-value k-point, away from Γ, VASP relaxed twelve defect structures with PBEsol, and then, with r²SCAN, the best at each charge that the defect held. A relaxation stops, often at its first step in the second functional, once it is predicted to gain under 4 meV more in the first or 8 meV in the second, and that gain is counted. One that runs out of steps may have up to 50 meV left. The size correction (after Kumagai and Oba) uses a static permittivity of 6.8 to 6.9 by axis.", "Only the nearest neighbours are listed, so longer bonds may be left out.", "The remaining notes are on the crystal's structure and ground state.", "r²SCAN puts Cu's and Ag's filled d levels too high, so such a compound's gap is typically 0.6 to 1.1 eV too narrow, and can close."], "caution": "Some of these results are doubtful; see the notes after them.", "values": {"host_band_gap_eV": 2.32, "stable_charges": [1, 0, -1], "transition_levels": [{"charges": "+1/0", "above_valence_band_eV": 0.91, "below_conduction_band_eV": 1.41}, {"charges": "0/-1", "above_valence_band_eV": 2.28, "below_conduction_band_eV": 0.04}]}, "structure": {"cell": {"a": 7.763, "b": 8.004, "c": 5.568}, "sites": [["Cu", "2a", 0, 0, 0], ["Cu", "4c", 0.25, 0.25, 0.4815], ["Nb", "2a", 0, 0, 0.4952], ["Se", "4d", 0.2585, 0, 0.7445], ["S", "4e", 0, 0.2344, 0.2519]], "relaxed_in": "r²SCAN", "starting_structure": "a calculated one from the Materials Project"}, "ground_state": {"method": "r²SCAN", "program": "our DFT code", "energy_above_hull_meV_per_atom": 0, "magnetic_order": "none"}, "notes_on_the_results": {"notes": ["VASP then ran HSE06 on five of the defect's structures and on the perfect cell, with the atoms held. Those are the states that were stable in r²SCAN or might become so, and the hybrid hasn't tested any other charge. The valence-band top is the perfect cell's highest level, moved by r²SCAN's step from its k-point to the true top, and the gap of 2.3 eV is HSE06's by our DFT code.", "As the Fermi level rises through the gap, the defect's charge goes from +1 to 0, then −1. (+1/0) lies 0.91 eV above the valence-band top and 1.41 eV below the conduction-band bottom. (0/−1) lies 2.28 eV above the valence-band top and 0.04 eV below the conduction-band bottom.", "Counting from the valence-band top, the study from r²SCAN's energies, in the same gap, has (+1/0) at 1.06 eV; (0/−1) at 2.05 eV.", "At a charge of +1, with one unpaired electron and 84% of the atoms' spin on one Nb, its nearest Nb (at first 2.44 Å away) moves by under 0.05 Å on average, and its 3 nearest Cu (at first 2.47 Å away) move about 0.45 Å outwards. At a charge of 0, its nearest Nb (at first 2.44 Å away) moves about 0.15 Å outwards, and its 3 nearest Cu (at first 2.47 Å away) move by up to 0.2 Å outwards and 0.1 Å inwards. At a charge of −1, with one unpaired electron and 73% of the atoms' spin on one Nb, one Cu atom nearby moves 1.4 Å, and then has 1 S at 2.24 Å, 1 Cu at 2.47 Å, 1 Se at 2.62 Å and 1 Nb at 2.63 Å.", "The level (0/−1) lies so near the conduction-band bottom that the charge −1 may not be stable."]}, "run_times": {"this_property": ["Our DFT code, r²SCAN single point (8 atoms, 48 k-points): 9 s on 4 vCPUs (AMD EPYC).", "Our DFT code, HSE06 single point with band energies (8 atoms, 54 k-points, bands at 7 k-points): 76 s on 16 vCPUs (AMD EPYC).", "Our DFT code, r²SCAN single point with band energies (8 atoms, 108 k-points, bands at 4 k-points): 10 s on 4 vCPUs (AMD EPYC).", "Our DFT code, r²SCAN DFPT Γ-point phonons, permittivity and Born charges with their ground state (8 atoms, 96 k-points, further k-points of its own for the field's response): 42 s on 16 vCPUs (AMD EPYC).", "pydefect, finite-size charge corrections, 17 runs: 2 to 4 s each on 4 vCPUs, summing to 39 s.", "Its runs, timed or not, include those on the perfect crystal, and the semilocal search for the defect's structures."]}}